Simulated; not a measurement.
{"formula": "La2Ag5Zn12", "space_group": "R-3m", "property": "relaxed structure and formation energy", "method": {"name": "r²SCAN", "program": "dft", "known_error": "On alloys and other crystals with few anions or none in our tests, it missed measured formation enthalpies by 0.05 eV per atom and volumes by 1.5% on average. Its competing phases and elements may have used any of our builds. Put on one zero, their energies agreed within 0.13 meV per atom in nine of ten, but about one magnetic run in fifty ended in another state."}, "notes": ["A learned potential took the relaxation's first steps, and DFT finished it. No distortion of lower symmetry was looked for, except any that an order of spins or orbitals brings, so the crystal may be unstable against one.", "The hull is built from a list of measured and predicted phases of these elements, in the same method. Most of those were relaxed by a learned potential and then loosely by DFT, which in a few left the potential's cell as it was.", "In our tests the cohesive energies of 22 transition metals missed by 0.4 eV per atom on average, and a compound carries its elements' errors in proportion.", "The states at the Fermi level are averaged over about 0.1 eV.", "A label such as Ag1 counts that element's sites, in the structure's order.", "The formation energy is relative to double hcp La, fcc Ag and hcp Zn.", "Our list of phases has no other structure of this formula, so none was compared."], "values": {"formation_energy_eV_per_atom": -0.227, "energy_above_hull_meV_per_atom": 25, "cohesive_energy_eV_per_atom": 2.33, "band_gap_eV": 0.0, "states_at_fermi_level_per_eV_per_atom": 0.36, "unenhanced_sommerfeld_coefficient_mJ_per_K2_per_mol_of_atoms": 0.85, "density_g_per_cm3": 8.02, "volume_Å3_per_atom": 17.45, "magnetic_order": "none", "dimensions_of_bonding": 3, "is_polar": false, "nearest_neighbours_Å": {"Zn–Zn": 2.6, "Ag–Zn": 2.64, "Ag–Ag": 2.75, "La–Ag": 3.23}, "neighbours": {"La": "4 Ag (1 at 3.23 and 3 at 3.56 Å) and 15 Zn at 3.27 to 3.54 Å", "Ag1": "4 Ag (1 at 2.75 and 3 at 2.80 Å), 9 Zn (3 at 2.92 and 6 at 3.04 Å) and 1 La at 3.23 Å", "Ag2": "8 Zn (4 at 2.64 and 4 at 2.71 Å), 2 Ag at 2.80 Å and 2 La at 3.56 Å [icosahedron]", "Zn1": "4 Ag (2 at 2.64 and 2 at 3.04 Å), 6 Zn (2 at 2.71, 2 at 2.76 and 2 at 2.85 Å) and 2 La at 3.28 Å [distorted icosahedron]", "Zn2": "6 Zn (2 at 2.60, 2 at 2.76 and 2 at 2.85 Å), 3 Ag (2 at 2.71 and 1 at 2.92 Å) and 3 La (1 at 3.27, 1 at 3.43 and 1 at 3.54 Å) [distorted icosahedron]"}, "lowest_mixture_of_other_formulas": [{"formula": "La2Ag2Zn15", "space_group": "R-3m", "share_of_atoms": 0.71, "formation_energy_eV_per_atom": -0.282, "structure_is_from": "Alexandria"}, {"formula": "LaAg8Zn4", "space_group": "I4/mmm", "share_of_atoms": 0.231, "formation_energy_eV_per_atom": -0.158, "structure_is_from": "OQMD"}, {"formula": "La14Ag51", "space_group": "P-6", "share_of_atoms": 0.059, "formation_energy_eV_per_atom": -0.253, "structure_is_from": "the Materials Project"}], "energy_above_that_mixture_meV_per_atom": 25}, "structure": {"cell": {"a": 9.233, "c": 13.471}, "sites": [["La", "6c", 0, 0, 0.3417], ["Ag", "6c", 0, 0, 0.1022], ["Ag", "9d", 0.5, 0, 0.5], ["Zn", "18f", 0.2937, 0, 0], ["Zn", "18h", 0.1615, 0.8385, 0.4903]], "relaxed_in": "r²SCAN", "before_relaxation": {"source": "a calculated one from the Alexandria database", "space_group": "R-3m", "cell": {"a": 9.324, "c": 13.659}, "sites": [["La", "6c", 0, 0, 0.3413], ["Ag", "6c", 0, 0, 0.1024], ["Ag", "9d", 0.5, 0, 0.5], ["Zn", "18f", 0.2951, 0, 0], ["Zn", "18h", 0.1613, 0.8387, 0.4882]]}}, "notes_on_the_results": {"notes": ["No lower state came from starting with parallel spins."]}, "run_times": {"relaxation_and_ground_state": ["The learned potential PET-MAD, first guess at the structure, which DFT may not use (19 atoms): 16 s on 4 vCPUs (AMD EPYC).", "r²SCAN single point, 2 runs (19 atoms): 14 s (108 k-points, light settings) and 45 s (32 k-points, spin-polarised) on 4 vCPUs (Intel Xeon).", "r²SCAN single point, 3 runs (19 atoms): from 7 s (108 k-points, spin-polarised, light settings) to 11 s (7×7×7 k-mesh) on 16 vCPUs, summing to 29 s.", "r²SCAN relaxation (19 atoms, 112 k-points, 5 steps): 10 s on 16 vCPUs (AMD EPYC).", "r²SCAN single point with band energies (19 atoms, 175 k-points, bands at 100 k-points): 17 s on 16 vCPUs (AMD EPYC).", "Together these used 20 vCPU-minutes."]}}